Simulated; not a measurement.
{"formula": "HfCo5Al4", "space_group": "P4/mmm", "property": "electric field gradients and quadrupole couplings", "method": {"name": "r²SCAN", "program": "dft", "known_error": "In our tests on 74 crystals, none a known magnet or with a U, 83 quadrupole couplings lay typically 10% from the measured ones, but small ones can be far off, and in four salts with nearly degenerate d orbitals Fe's Mössbauer splittings were mostly 1.6 to 3 times too large."}, "notes": ["The gradients are for atoms at rest. Vzz is the tensor's principal value of largest size. A coupling is the size of eQVzz/h, for the isotope's tabulated quadrupole moment Q (Stone, IAEA, INDC(NDS)-0833, 2021). A site's number counts its element's sites in the structure's order.", "Spin–orbit coupling is left out, which can move the gradients at and beside Hf. In our tests it moved some heavy elements' by next to nothing, and Bi's in Bi₂Se₃ by over half.", "The gradients are those of the magnetic state, whose order, uneven filling of the orbitals or slight distortion can give a site a gradient or an asymmetry that the structure's symmetry forbids. Where it makes a site's atoms differ, the largest is given. An NQR line leaves out the hyperfine field of that order, which would split it.", "The remaining notes are on the crystal's structure and ground state.", "r²SCAN puts the magnetic metals Cr, Fe and Co too low in energy beside many of their compounds, so one that has been made can seem unstable, most of all where that element is among its competing phases.", "r²SCAN can give a metal moments that are too large, or that the real one lacks, and can choose the wrong order."], "caution": "Some of these results are doubtful; see the notes after them.", "structure": {"cell": {"a": 2.904, "c": 14.645}, "sites": [["Hf", "1a", 0, 0, 0], ["Co", "1d", 0.5, 0.5, 0.5], ["Co", "2h", 0.5, 0.5, 0.116], ["Co", "2h", 0.5, 0.5, 0.3101], ["Al", "2g", 0, 0, 0.2135], ["Al", "2g", 0, 0, 0.4045]], "relaxed_in": "r²SCAN", "starting_structure": "a calculated one from the Alexandria database"}, "values": {"sites": {"Hf": {"Vzz_1e21_V_per_m2": 13.5, "asymmetry": 0.38, "isotope": "177Hf", "quadrupole_coupling_size_MHz": 1099, "highest_NQR_line_MHz": 232}, "Co1": {"Vzz_1e21_V_per_m2": -2.9, "asymmetry": 0.68, "isotope": "59Co", "quadrupole_coupling_size_MHz": 29.5, "highest_NQR_line_MHz": 6.0}, "Co2": {"Vzz_1e21_V_per_m2": 0.73, "asymmetry": 0.81, "isotope": "59Co", "quadrupole_coupling_size_MHz": 7.43, "highest_NQR_line_MHz": 1.48}, "Co3": {"Vzz_1e21_V_per_m2": -2.59, "asymmetry": 0.17, "isotope": "59Co", "quadrupole_coupling_size_MHz": 26.3, "highest_NQR_line_MHz": 5.62}, "Al1": {"Vzz_1e21_V_per_m2": -0.41, "asymmetry": 0.12, "Vzz_axis": "along c", "isotope": "27Al", "quadrupole_coupling_size_MHz": 1.44, "highest_NQR_line_MHz": 0.432}, "Al2": {"Vzz_1e21_V_per_m2": -0.13, "asymmetry": 0.35, "Vzz_axis": "at right angles to c", "isotope": "27Al", "quadrupole_coupling_size_MHz": 0.475, "highest_NQR_line_MHz": 0.139}}}, "ground_state": {"method": "r²SCAN", "program": "dft", "energy_above_hull_meV_per_atom": 78, "magnetic_order": "antiferromagnetic"}, "notes_on_the_results": {"notes": ["At Al2, a coarser mesh of k-points changes the gradient by 6%.", "By Löwdin's projections, Al1's p orbital along the axis of Vzz holds 0.87 electrons, and the two across it 0.81 each on average; Al2's p orbital along the axis of Vzz holds 0.82 electrons, and the two across it 0.80 each on average. These counts move charge from anions to cations, so they compare only between sites with like neighbours, and to about 0.03 electron. In our tests an imbalance of under 0.2 electron followed the gradient poorly.", "At Hf, Co1, Co2 and Co3, a coarser mesh of k-points may change the gradient by up to a quarter, or by 0.04 × 10²¹ V/m² where it is small.", "Where the asymmetry is near 1, Vzz's sign and axis say little.", "The remaining notes are on the crystal's structure and ground state.", "In its magnetic order, a distortion strains the crystal by up to 1.5%, which is averaged out in the structure that is given."]}, "run_times": {"this_property": ["r²SCAN single point with electric field gradients, 2 runs (20 atoms, spin-polarised): 72 s (378 k-points) and 2.0 min (720 k-points) on 16 vCPUs (AMD EPYC).", "r²SCAN single point (20 atoms, 392 k-points, spin-polarised): 2.0 min on 16 vCPUs (AMD EPYC).", "Together these used 84 vCPU-minutes."]}}